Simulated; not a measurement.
{"formula": "AgGa2AsSe2", "space_group": "I-4m2", "property": "point defect", "of": {"defect": "O on As's site"}, "method": {"name": "HSE06 supercell at one k-point, with the atoms held where r²SCAN+rVV10 left them after a search in PBEsol, and corrected for its size", "program": "VASP 6.6.1, with our DFT code for the band gap and the permittivities, and pydefect 0.10.1 for the correction", "known_error": "Twenty donors' levels were 0.13 eV from measured ones on average, but the eight deeper than 0.1 eV were 0.3 off and the worst 1.2."}, "notes": ["Charges from +1 to −1 were calculated, in a supercell of 54 atoms whose images lie 11.9 Å apart. There, at one mean-value k-point, away from Γ, VASP relaxed eleven defect structures with PBEsol, and then, with r²SCAN+rVV10, the best at each charge that the defect held. A relaxation stops, often at its first step in the second functional, once it is predicted to gain under 4 meV more in the first or 8 meV in the second, and that gain is counted. One that runs out of steps may have up to 50 meV left. The size correction (after Kumagai and Oba) uses a static permittivity of 9.8 to 11.4 by axis, from our DFT code's perturbation theory with r²SCAN. That functional gives this crystal a direct gap of only 0.40 eV, so the permittivity is a rough one, from a coarse k-mesh that avoids the points of high symmetry.", "Only the nearest neighbours are listed, so longer bonds may be left out.", "The remaining notes are on the crystal's structure and ground state.", "r²SCAN+rVV10 puts Cu's and Ag's filled d levels too high, so such a compound's gap is typically 0.6 to 1.1 eV too narrow, and can close."], "structure": {"cell": {"a": 3.963, "c": 18.236}, "sites": [["Ag", "2a", 0, 0, 0], ["Ga", "4e", 0, 0, 0.3273], ["As", "2c", 0, 0.5, 0.25], ["Se", "4f", 0, 0.5, 0.5946]], "relaxed_in": "r²SCAN+rVV10", "starting_structure": "a calculated one, made by putting other elements into a structure from the Materials Project or the Crystallography Open Database and relaxing it with the learned potential PET-OMat"}, "values": {"host_band_gap_eV": 0.92}, "ground_state": {"method": "r²SCAN+rVV10", "program": "our DFT code", "energy_above_hull_meV_per_atom": 24, "magnetic_order": "none"}, "notes_on_the_results": {"notes": ["VASP then ran HSE06 on four of the defect's structures and on the perfect cell, with the atoms held. Those are the states that were stable in r²SCAN or might become so, and the hybrid hasn't tested any other charge. The valence-band top is the perfect cell's highest level, moved by r²SCAN's step from its k-point to the true top, and the gap of 0.9 eV is HSE06's by our DFT code.", "As the Fermi level rises through the gap, the defect's charge goes from +1 to −1. (+1/−1) lies 0.77 eV above the valence-band top and 0.15 eV below the conduction-band bottom. It takes more than one electron at once (negative U), and there the charge 0 lies 0.14 eV higher by a hydrogen-like estimate.", "Counting from the valence-band top, the study from r²SCAN+rVV10's energies, in the same gap, has (+1/−1) at 0.59 eV.", "At a charge of +1, it has 3 Ga at 1.98 Å, where As had 4 Ga at 2.43 Å (of which 1 Ga is now 3.58 Å away), and lies 0.5 Å off the site. At a charge of −1, it has 3 Ga at 1.94 to 1.99 Å, where As had 4 Ga at 2.43 Å (of which 1 Ga is now 3.27 Å away), and lies 0.7 Å off the site, and one Ga atom has moved 1.4 Å towards the defect's site."]}, "run_times": {"this_property": ["Our DFT code, r²SCAN single point, 2 runs (6 atoms): 11 s (256 k-points) and 16 s (64 k-points) on 4 vCPUs.", "Our DFT code, r²SCAN single point with band energies, 4 runs (6 atoms): from 9 s (243 k-points, bands at 3 k-points) to 15 s (243 k-points, bands at 87 k-points) on 4 vCPUs, summing to 43 s.", "Our DFT code, HSE06 single point, 2 runs (6 atoms, 147 k-points): 32 to 40 s each on 16 vCPUs (AMD EPYC).", "Our DFT code, r²SCAN DFPT permittivity and Born charges with their ground state (6 atoms, 64 k-points): 4.3 min on 4 vCPUs (AMD EPYC).", "Our DFT code, r²SCAN DFPT Γ-point phonons with their ground state (6 atoms, 64 k-points): 12 min on 4 vCPUs (AMD EPYC).", "pydefect, finite-size charge corrections, 20 runs: 2 to 4 s each on 4 vCPUs (AMD EPYC), summing to 61 s.", "Its runs, timed or not, include those on the perfect crystal, and the semilocal search for the defect's structures."]}}